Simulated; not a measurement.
{"formula": "Ca2La3N4", "space_group": "C2/m", "property": "magnetic moments under pressure", "method": {"name": "r²SCAN, from cells of slightly less and more volume with the shape and atoms relaxed, at 0 K", "program": "dft", "known_error": "In our tests of r²SCAN on three strongly magnetic metals, the net moment's fall with pressure was within 12% of the measured one in two of them, but three times too small in YFe₂, and in 29 crystals whose d ln m/d ln V was 1 or more, another meta-GGA found no magnetic order in half, and typically differed by a factor of two in the rest."}, "notes": ["The remaining notes are on the crystal's structure and ground state.", "r²SCAN can give a metal moments that are too large, or that the real one lacks, and can choose the wrong order."], "caution": "The crystal's structure or ground state is in some doubt; see the notes after the results.", "values": {"log_moment_slope_with_log_volume": -0.15, "hydrostatic_bulk_modulus_GPa": 81.2}, "structure": {"cell": {"a": 12.448, "b": 3.724, "c": 9.121, "beta": 122.18}, "sites": [["Ca", "4i", 0.3792, 0, 0.6133], ["La", "2a", 0, 0, 0], ["La", "4i", 0.1988, 0, 0.8005], ["N", "4i", 0.206, 0, 0.3006], ["N", "4i", 0.3916, 0, 0.0872]], "relaxed_in": "r²SCAN", "starting_structure": "a calculated one from the Alexandria database"}, "ground_state": {"method": "r²SCAN", "program": "dft", "energy_above_hull_meV_per_atom": 25, "magnetic_order": "ferromagnetic", "kind_of_order_is_decided_in_this_method": false}, "notes_on_the_results": {"notes": ["With 2% less and more volume (steps of 0.02 in ln V), and the shape and atoms relaxed, in the same magnetic order, the pressure changes by +1.70 and −1.55 GPa, which is a bulk modulus of 81.2 GPa. Each 1% of volume changes a by 0.33%, b by 0.27% and c by 0.33%, and the angles too.", "The integral of the spin density's size, which is 0.11 μB per atom, changes by +0.14% when squeezed and by −0.44% when stretched, so d ln m/d ln V is −0.15. The net moment changes by +0.002 and −0.005 μB per formula unit.", "The remaining notes are on the crystal's structure and ground state.", "The magnetic order is undecided, since a rougher run with opposed spins, which are slight within the atomic spheres, ended near or below parallel spins and wasn't followed up.", "The ground state's bands, in r²SCAN, touch or overlap only slightly, and that functional can close a real gap."]}, "run_times": {"this_property": ["r²SCAN relaxation in a fixed cell, 7 runs (9 atoms, 525 k-points, spin-polarised): from 23 s (1 step) to 54 s (5 steps) on 16 vCPUs (AMD EPYC), summing to 4.7 min."]}}